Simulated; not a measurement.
{"formula": "Sc2S3", "space_group": "P-1", "property": "point defect", "of": {"defect": "Sc vacancy", "site": ["Sc", "2i", 0.3349, 0.7474, 0.7531]}, "method": {"name": "r²SCAN supercell at one k-point, searched from several starting structures in PBEsol, corrected for its size, and set against HSE06's band edges", "program": "VASP 6.6.1, with our DFT code for the band edges and the permittivity, and pydefect 0.10.1 for the correction"}, "notes": ["At a charge of −1 or above, the vacancy's holes can bond the anions around it in many ways. So further starting structures brought those anions together, or moved one towards the empty site. The most promising new structures, if any, were also relaxed in r²SCAN, and count where it finds them clearly lower. A still lower one isn't ruled out.", "Only the nearest neighbours are listed, so longer bonds may be left out.", "The remaining notes are on the crystal's structure and ground state.", "The gap in r²SCAN is typically 20 to 30% too narrow, by our tests."], "caution": "Some of these results are doubtful; see the notes after them.", "structure": {"cell": {"a": 6.41, "b": 6.409, "c": 12.266, "alpha": 79.98, "beta": 85.02, "gamma": 60.04}, "sites": [["Sc", "1a", 0, 0, 0], ["Sc", "1g", 0, 0.5, 0.5], ["Sc", "2i", 0.3324, 0.3327, 0], ["Sc", "2i", 0.3329, 0.8409, 0.4778], ["Sc", "2i", 0.3349, 0.7474, 0.7531], ["S", "2i", 0.0086, 0.7069, 0.8806], ["S", "2i", 0.0258, 0.1134, 0.6186], ["S", "2i", 0.3214, 0.4858, 0.6185], ["S", "2i", 0.3335, 0.0309, 0.8806], ["S", "2i", 0.343, 0.6171, 0.1213], ["S", "2i", 0.3467, 0.218, 0.3815]], "relaxed_in": "r²SCAN", "starting_structure": "a guess, made by putting other elements into another crystal's structure, and relaxing or resizing it with learned potentials"}, "values": {"host_band_gap_eV": 2.23, "stable_charges": [1, -1, -3], "further_charges_may_be_stable": true, "transition_levels": [{"charges": "+1/-1", "above_valence_band_eV": 0.57, "below_conduction_band_eV": 1.66}, {"charges": "-1/-3", "above_valence_band_eV": 0.57, "below_conduction_band_eV": 1.66}], "formation_energy_with_fermi_level_at_valence_band_top_eV": {"+1": 2.35, "-1": 3.49, "-3": 4.64}, "formation_energy_with_fermi_level_in_mid_gap_eV": 1.29, "growth_for_these_energies": {"favours_the_defect": "most", "chemical_potentials_from_elements_at_0_K_eV": {"Sc": -5.46}, "in_equilibrium_with": ["elemental S"]}, "opposite_growth": {"chemical_potentials_from_elements_at_0_K_eV": {"Sc": -2.86}, "in_equilibrium_with": ["solid Sc₃S₄ (structure by analogy)"], "adds_to_formation_energy_eV": 2.6}}, "ground_state": {"method": "r²SCAN", "program": "our DFT code", "energy_above_hull_meV_per_atom": 12, "magnetic_order": "none"}, "notes_on_the_results": {"notes": ["Charges from +1 to −3 were calculated, in a supercell of 60 atoms whose images lie 11.1 Å apart. There, at one mean-value k-point, away from Γ, VASP relaxed 45 defect structures with PBEsol, and then, with r²SCAN, the best at each charge that the defect held. A relaxation stops, often at its first step in the second functional, once it is predicted to gain under 4 meV more in the first or 8 meV in the second, and that gain is counted. One that runs out of steps may have up to 50 meV left. The size correction (after Kumagai and Oba) uses a static permittivity of 19 to 20 by axis. Of three sites it is on the one that is lowest at a charge of −3, by 0.66 and 1.05 eV in PBEsol. Its other charges were started only there, and on another site its levels may differ. Of the five sites that Sc has, only three were calculated.", "Aligned by the mean electrostatic potential, HSE06's valence-band top lies 0.30 eV below r²SCAN's, and its conduction-band bottom 0.32 eV above r²SCAN's, whose gap is 1.61 eV with the supercell's settings. Unless it is said below, a deep level stays put while those edges move, so its depth changes by that edge's shift.", "The level (+1/−1) is where those two charges cross, but the charge 0 may be stable between them, since its hole might trap itself in so polar a crystal, and no distortion that would trap it was calculated. The charge of +1 may not be stable at all, since the state at a charge of 0 may lie lower. The level (−1/−3) takes more than one electron at once (negative U), and there the charge −2 lies 0.23 eV higher with its hole self-trapped (and its self-interaction taken out).", "At a charge of −3, its 6 nearest S (at first 2.56 to 2.59 Å away) move about 0.1 Å outwards. At a charge of −1, one S atom nearby moves 1.0 Å towards the site, and then has 1 S at 2.09 Å and 1 Sc at 2.55 Å, while one other S atom moves 0.5 Å. At a charge of +1, one S atom nearby moves 2.1 Å, into the empty site, and then has 2 S at 2.09 Å.", "The following capture's numbers are only for information, and aren't settled, since one of its two states is never stable. At a charge of −2 the defect can capture an electron from the conduction-band bottom, which frees 1.89 eV. The atoms then move, by 2.0 amu^½ Å in mass-weighted distance, and give 0.53 eV to phonons, so the emission peaks at 1.36 eV. Of that relaxation, 0.19 eV is the correction for the cell's size, mostly for the ions' polarisation beyond it. The motion and its forces are only those within the cell. By the forces that set off that motion, the phonons' mean energy is 33 meV, and so the Huang–Rhys factor is 16. That makes the band 0.31 eV wide at half its height in the cold, and 0.42 eV at 300 K. The two states' parabolas cross 0.86 eV up, which is the classical barrier to capture without light. Any error in HSE06's gap passes into these energies. This capture is at the level (−2/−3), 0.34 eV above the valence-band top and 1.89 eV below the conduction-band bottom. That isn't among the levels above, since the state at a charge of −2 misses being stable by 0.23 eV where it comes nearest. In that state the hole traps itself. 46% of its orbital is on one S, with 21% in all on three more S nearby. The first S's 3 bonds to Sc, of 2.50 Å, lengthen by 0.07 Å.", "These further numbers aren't settled. By r²SCAN's own states, at +1, 0, −1 and −3, without the trapped one, (0/−1) lies 0.18 eV inside the valence band.", "With the Fermi level at the valence-band top, the formation energy is 4.30 eV at a charge of −2. By these runs that charge is never stable.", "With the Fermi level less than 0.68 eV below the conduction-band bottom its energy is below zero, so it would form until it had pushed the Fermi level back.", "The remaining notes are on the crystal's structure and ground state.", "The crystal lies 12 meV per atom above another structure of this formula, one from the Materials Project in space group Fddd."], "on_the_method": {"known_error": "This sort of defect wasn't checked systematically, but donors' levels deeper than 0.1 eV were 0.4 eV from measured ones on average, and anion vacancies' 0.6 eV; formation energies were 0.5 eV off for Schottky and Frenkel pairs, nearly all in halides, and a like calculation of neutral oxygen vacancies was 0.8 eV off."}}, "run_times": {"this_property": ["Our DFT code, r²SCAN single point (20 atoms, 24 k-points): 12 s on 4 vCPUs (AMD EPYC).", "Our DFT code, HSE06 single point with band energies (20 atoms, 30 k-points, bands at 5 k-points): 3.9 min on 32 vCPUs (AMD EPYC).", "Our DFT code, r²SCAN single point with band energies (20 atoms, 60 k-points, bands at 4 k-points): 14 s on 16 vCPUs (AMD EPYC).", "Our DFT code, r²SCAN DFPT Γ-point phonons, permittivity and Born charges with their ground state (20 atoms, 40 k-points, further k-points of its own for the field's response): 1.8 min on 16 vCPUs (AMD EPYC).", "pydefect, finite-size charge corrections, 52 runs: 2 to 3 s each on 4 vCPUs, summing to 1.9 min.", "Its runs, timed or not, include those on the perfect crystal, and any on an element, but not those behind its hull of competing phases."]}}